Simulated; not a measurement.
{"formula": "SrGa2TiO6", "space_group": "C2/c", "property": "refractive index and optical absorption", "method": {"name": "r²SCAN by independent particles, moved to HSE06's gap, without excitons, local fields, phonons or spin–orbit coupling", "program": "dft", "known_error": "In our tests on 54 crystals with direct gaps over 1.2 eV, it missed the refractive index measured below the gap by 3% on average, while Abbe numbers were about a quarter too high, and absorption near the edge was often only half the measured."}, "notes": ["The onsets share the error of HSE06's gap. In our tests on 35 oxides of early transition metals to which it gave over 4 eV, HSE06's gap was always wider than the measured one, mostly an edge of absorption, by 1.0 eV on average.", "Coordinates of k are in the reciprocal axes of the conventional cell.", "The remaining notes are on the crystal's structure and ground state.", "In a wide-gap oxide of Ti, V, Nb, Ta, Mo or W, the gap in r²SCAN is typically 0 to 15% below the measured edge of absorption, by our tests."], "values": {"refractive_index_at_long_wavelengths": 1.82, "electronic_permittivity": 3.31, "refractive_index_at_589_nm": 1.85, "refractive_index_at_589_nm_by_polarisation": {"perpendicular to the bc plane": 1.81, "along b": 1.84, "along c": 1.9}, "birefringence_at_long_wavelengths": 0.083, "birefringence_at_589_nm": 0.087, "abbe_number": 38, "onset_of_direct_absorption_at_1_per_μm_eV": 5.5, "onset_above_band_gap_eV": 0.16, "onset_of_direct_absorption_at_10_per_μm_eV": 5.85, "direct_absorption_at_589_nm_per_μm": 0, "efficiency_of_an_ideal_solar_cell_0.5_μm_thick_by_direct_absorption_percent": 0.0}, "structure": {"cell": {"a": 8.935, "b": 11.203, "c": 6.217, "beta": 115.97}, "sites": [["Sr", "4e", 0, 0.1083, 0.25], ["Ga", "8f", 0.1291, 0.4249, 0.1645], ["Ti", "4e", 0, 0.8032, 0.25], ["O", "8f", 0.0945, 0.2684, 0.0414], ["O", "8f", 0.1224, 0.4471, 0.4636], ["O", "8f", 0.1312, 0.0876, 0.697]], "relaxed_in": "r²SCAN", "starting_structure": "a calculated one from the Alexandria database"}, "ground_state": {"method": "r²SCAN", "program": "dft", "energy_above_hull_meV_per_atom": 105, "magnetic_order": "none"}, "notes_on_the_results": {"notes": ["Every transition is moved up by 1.13 eV, which makes the least direct gap 5.46 eV, as in HSE06. The band gap in HSE06 is 5.34 eV, and without phonons nothing is absorbed between the two.", "The transition across r²SCAN's least direct gap, at the zone-boundary point k = (0, 1, 0), is forbidden or nearly so: its Kane energy 2|p|²/m is under 0.01 eV. The first transition at that point whose mean Kane energy is 1 eV or more lies 0.61 eV higher.", "Some polarisation reaches 1 per μm at 5.47 eV, and at 5.61 eV all of them do, a spread of 0.14 eV. The first polarisation lies perpendicular to the ab plane and the last along a, 88° apart.", "Up to 12 eV, the mean ε₂, smoothed by 0.1 eV, has a peak of 4.1 at 8.8 eV."]}, "run_times": {"this_property": ["HSE06 single point with band energies (20 atoms, 3×3×3 k-mesh, bands at 7 k-points): 14 s on 16 vCPUs (AMD EPYC).", "r²SCAN single point with independent-particle optics (20 atoms, 60 k-points, 30-point k-mesh for the optics, 165 bands, k·p interpolation between the k-points): 3.0 min on 4 vCPUs (Intel Xeon).", "r²SCAN single point with independent-particle optics (20 atoms, 60 k-points, 1 k-point for the optics, 55 empty bands): 68 s on 4 vCPUs (Intel Xeon).", "Together these used 20 vCPU-minutes."]}}